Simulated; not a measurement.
{"property": "adsorption energy", "adsorbate": "HNEtMe", "adsorbate_name": "ethylmethylamine", "adsorbate_formula": "C3H9N", "surface": "bare cubic TaN(100), distorted", "series": ["Adsorption of the secondary amines on bare cubic TaN(100), distorted, changing the alkyl groups"], "definition": "The energy of the slab with one adsorbate, less those of the relaxed clean slab and the free adsorbate, so that a negative one means binding. It has no zero-point, thermal or spin–orbit term.", "method": "Plane-wave PAW DFT, with a dipole correction and Gaussian smearing of 0.2 eV, extrapolated to none. r²SCAN+rVV10 relaxed the slabs at a cutoff of 570 eV with a Γ-centred 3×3 mesh. rev-vdW-DF2 and vdW-DF2 each relaxed the lowest structure and its references again, with no search of its own (so a looser form may be lower in it) and with the slab scaled to its own lattice, at 510 eV (570 for vdW-DF2). The free adsorbate is in a box, at Γ with 0.01 eV of smearing, relaxed from a conformer that the learned potential OrbMol chose. The DFT code's cutoffs are the middle of a smooth edge, and its single points have its search for lower electronic states. The slab's runs have no spin.", "slab": "The slab was cut from the bulk crystal, with 3 atomic layers. The lowest is held at the bulk's places. The best arrangements from annealing with the learned potential PET-MAD-S were at most 0.01 eV lower in DFT. Its cell has 48 Ta and 48 N, and one adsorbate on one side, which is 0.65 per nm².", "search": "The learned potential PET-MAD with D3 and another learned potential proposed poses from 240 starts and 48 further moves. DFT took a few steps in 10 trials, and went on to relax 4. The search was for the whole molecule, and didn't look for its reactions, whose products may lie much lower. Starts were put in contact, so a barrier may lie between the gas and a structure here.", "known_errors": "Against 5 measured energies of small molecules on RuO₂, IrO₂ and TiN, r²SCAN+rVV10 failed our check. It missed them by 0.47 eV on average (41% of their mean), mostly binding too strongly. The other methods' errors in the energies were 31% in rev-vdW-DF2, 17% in vdW-DF2 and 36% in RPBE. Against the RPA on its own structures, on Cu, Ru, Mo and TiN, r²SCAN+rVV10 bound molecules more strongly by 0.42 eV on average (44%, in 38 cases), and atoms and radicals by 0.45 eV (12%, in 17). rev-vdW-DF2 did so by 21% and 13%. In 70 random cases, two searches that were at least as thorough as this one differed by over 0.05 eV in five (by up to 1.2 eV, or about 50%), and in a sixth only one of them found a minimum with the molecule whole. So a lower structure is missed in a few per cent or more. In 25 cases, 1.3 to 2 times the area moved the energy by 0.02 eV on average (1%), and 0.19 at most. On ten metallic faces two more held layers moved CO's and O's energies by 0.06 eV on average (2%), and by 0.13 at most. ", "notes": ["Real cubic TaN has vacancies. This perfect, thin slab distorts, which lifts one top N in four and lowers the energy by about 0.17 eV for each top Ta. That pattern is this cell's, not a measured one, and an adsorbate can change it.", "The energies here count from a higher, metastable form."], "adsorption_energy_eV": {"r²SCAN+rVV10": -1.6, "rev-vdW-DF2": -1.43, "vdW-DF2": -1.22}, "agreement": "The 3 functionals agree on the sign. They span 0.38 eV, or 24% of r²SCAN+rVV10's value.", "log10_of_the_desorption_rate_per_s": {"about": "Only an estimate, which takes the binding energy for the barrier. Its prefactor of 1e16 per second is assumed, and could be off by two or three powers of ten. Each 0.1 eV of error in the energy is about another, and r²SCAN+rVV10 mostly binds too strongly, so the true rate is probably higher, and may lie outside the range. A reaction may come first.", "150 °C": {"r²SCAN+rVV10": -3, "range_over_the_functionals": [-3, 1]}, "300 °C": {"r²SCAN+rVV10": 2, "range_over_the_functionals": [2, 5]}}, "in_r²SCAN+rVV10": {"geometry": {"about": "A bond here is a distance within 0.4 Å of the sum of two covalent radii, or 0.3 Å with H.", "binding": "Its N is bonded to 1 Ta of the surface.", "bonds_to_the_surface": {"adsorbate N (which had bonds to 2 C and 1 H) to surface Ta (which had 5 N among its neighbours)": {"ang": [2.35], "bond_index_ICOBI": [0.39]}}, "height_of_its_lowest_N_over_the_outermost_N_ang": 1.73, "its_most_changed_bonds_free_and_adsorbed_ang": {"C–N": [[1.455, 1.487], [1.452, 1.475]], "C–H": [[1.106, 1.092], [1.103, 1.095], [1.093, 1.098], [1.095, 1.097]]}, "angles_free_and_adsorbed_deg": {"at its bonded N": [[108.9, 109.5, 112.6], [105.4, 107.7, 111.2]]}, "largest_move_in_the_slab_but_for_H_ang": {"Ta": 0.11}, "shortest_distance_to_its_periodic_images_ang": 8.55}, "parts_of_the_energy_eV": {"straining_the_slab": 0.13, "straining_the_adsorbate": 0.13, "joining_the_two_in_those_shapes": -1.86}, "rVV10's_term_within_the_whole_eV": -0.47, "bader_charges_e": {"net_on_the_adsorbate's_atoms": 0.01, "at_its_closest_bonds_before_and_after": {"adsorbate N (which had bonds to 2 C and 1 H)": [-1.03, -1.09], "surface Ta (which had 5 N among its neighbours)": [1.81, 1.93]}}, "dipole_of_the_free_adsorbate_debye": 0.9, "work_function_clean_and_covered_eV": [3.35, 2.74], "d_band_centre_of_the_clean_site_from_the_fermi_level_eV": {"Ta": 0.54}, "other_relaxed_structures": [{"binding": "Its N is bonded to 1 Ta of the surface.", "closest_bonds": ["adsorbate N (which had bonds to 2 C and 1 H) to surface Ta (which had 5 N among its neighbours), 2.34 Å"], "energy_from_the_same_zero_eV": -1.56}], "structure": {"about": "In Å, from the slab's nearest atom, with z along the outward normal.", "cell_ang": [[12.409, 0.0, 0.0], [0.0, 12.409, 0.0], [0.0, 0.0, 26.0]], "adsorbate": ["C -3.82 -1.21 2.64", "C -2.41 -0.69 2.51", "N -1.50 -1.63 1.80", "C -1.49 -2.95 2.45", "H -4.52 -0.40 2.84", "H -3.92 -1.95 3.44", "H -4.15 -1.72 1.73", "H -2.40 0.25 1.94", "H -2.00 -0.48 3.50", "H -0.57 -1.22 1.89", "H -2.40 -3.49 2.21", "H -0.63 -3.51 2.08", "H -1.41 -2.85 3.54"], "nearest_atoms_of_the_slab": ["N 0.00 0.00 0.00", "Ta -1.48 -1.55 -0.55", "Ta -4.78 -1.64 -0.64", "N 0.06 -3.14 -0.31", "N -3.14 -0.01 -0.50", "N -3.08 -3.15 -0.48", "N -6.18 -3.12 0.08", "Ta -1.42 1.48 -0.63", "Ta -1.42 -4.78 -0.63", "Ta 1.45 -1.45 -0.60", "N -6.23 -0.01 -0.31", "N -0.01 -6.23 0.10", "Ta 1.43 -4.80 -0.61", "Ta -4.77 1.62 -0.62", "Ta -4.77 -4.58 -0.63", "N -3.06 3.09 -0.48"]}}, "as_the_other_functionals_relaxed_it": {"rev-vdW-DF2": {"lattice_longer_by_percent": 0.4, "bond_from_its_N_to_Ta_ang": 2.36}, "vdW-DF2": {"lattice_longer_by_percent": 2.9, "bond_from_its_N_to_Ta_ang": 2.45, "note": "Relaxed again without the adsorbate, its slab ended 0.05 eV below its first form in this functional, and its energies count from that lower one."}}, "orbital_levels_from_the_vacuum_eV": {"about": "An empty level within 1.2 eV of the vacuum is left out.", "r²SCAN+rVV10": {"free_adsorbate": {"highest_filled": -5.27}}}, "runs_below": "They are those on the slab with its adsorbate, and any that ran out of memory. The references' had like inputs, and are left out with their warnings. The first steps were stopped after six on purpose, which the DFT code can call a failure.", "run_times": ["run in the DFT code that needed more memory, 14 runs: 95 to 543 s each on 8 vCPUs (AMD EPYC, Intel Xeon).", "relaxations with a learned potential, and not DFT (109 atoms): 33 s on one shared H100.", "search for poses with the learned potential PET-MAD-S 1.6.0 and D3 (109 atoms): 1,225 s on 16 vCPUs (AMD EPYC).", "r²SCAN+rVV10 first steps from several poses in the DFT code, 3 runs (109 atoms): 1,045 to 2,273 s each on 16 vCPUs (AMD EPYC, Intel Xeon).", "r²SCAN+rVV10 relaxation, 4 runs (109 atoms): 1,654 to 2,597 s each on 16 vCPUs (AMD EPYC, Intel Xeon).", "r²SCAN+rVV10 single point, 4 runs (109 atoms): 409 to 770 s each on 16 vCPUs (AMD EPYC, Intel Xeon).", "rev-vdW-DF2 relaxation (109 atoms): 652 s on 16 vCPUs (AMD EPYC).", "rev-vdW-DF2 single point (109 atoms): 193 s on 16 vCPUs (Intel Xeon).", "vdW-DF2 relaxation (109 atoms): 1,789 s on 16 vCPUs (AMD EPYC).", "vdW-DF2 single point (109 atoms): 168 s on 16 vCPUs (AMD EPYC)."]}